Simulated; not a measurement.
{"formula": "Rh5PdSn3", "space_group": "P6_3/mcm", "property": "Mössbauer parameters", "of": {"nucleus": "119Sn"}, "method": {"name": "r²SCAN", "program": "dft", "known_error": "In our tests its isomer shifts missed 27 measured ones by 0.12 mm/s on average, and its splittings were typically a quarter off, and too large for tin(II)."}, "notes": ["The parameters are for atoms at rest. Velocities are for the γ ray of 23.87 keV. The splitting has the sign of eQVzz, for the excited level's tabulated quadrupole moment Q of −132 mb (Stone, IAEA, INDC(NDS)-0833, 2021).", "The isomer shift is against CaSnO₃ or SnO₂, from the density at the nucleus by a straight line that is fitted to the measured shifts of 27 sites. How well it ranks similar crystals hasn't been tested.", "Spin–orbit coupling is left out, which can move the gradients at and beside Sn. In our tests it moved some heavy elements' by next to nothing, and Bi's in Bi₂Se₃ by over half."], "structure": {"cell": {"a": 7.743, "c": 5.533}, "sites": [["Rh", "4d", "1/3", "2/3", 0], ["Rh", "6g", 0.3226, 0, 0.25], ["Pd", "2b", 0, 0, 0], ["Sn", "6g", 0.6539, 0, 0.25]], "relaxed_in": "r²SCAN", "starting_structure": "a calculated one from the Alexandria database"}, "values": {"sites": {"Sn": {"isomer_shift_mm_per_s": 1.46, "quadrupole_splitting_mm_per_s": -1.01, "Vzz_1e21_V_per_m2": 12.1, "asymmetry": 0.18, "Vzz_axis": "along c (towards a neighbouring Rh)"}}}, "ground_state": {"method": "r²SCAN", "program": "dft", "energy_above_hull_meV_per_atom": 37, "magnetic_order": "none", "kind_of_order_is_decided_in_this_method": false}, "notes_on_the_results": {"notes": ["By Löwdin's projections, Sn's valence shell holds 1.31 s and 2.63 p electrons, of which the p orbital along the axis of Vzz holds 0.81 electrons, and the two across it 0.91 each on average. These counts move charge from anions to cations, so they compare only between sites with like neighbours, and to about 0.03 electron. In our tests an imbalance of under 0.2 electron followed the gradient poorly. In a few test crystals an s electron was worth about +3.6 mm/s of shift, and a p electron −0.4."]}, "run_times": {"this_property": ["r²SCAN single point with electric field gradients, 2 runs (18 atoms): 12 s (972 k-points) and 18 s (441 k-points) on 16 vCPUs.", "r²SCAN single point (18 atoms, 441 k-points): 10 s on 16 vCPUs (AMD EPYC).", "Together these used 11 vCPU-minutes."]}}